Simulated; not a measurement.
{"formula": "Gd3AlO6", "space_group": "Cmc2_1", "property": "shifts of the vibrations at Γ with pressure", "method": {"name": "harmonic modes at Γ, from force constants by displacements in r²SCAN, in cells with 2% less and more volume, with the shape and atoms relaxed, in the same magnetic order", "program": "The DFT code, with our own scripts for the modes and their slopes", "known_error": "We haven't tested a magnet's slopes against measurement, but in 14 insulators without moments, half of 62 measured slopes, all under 10 cm⁻¹ per GPa, were met within 0.4."}, "notes": ["A Grüneisen parameter is −d ln ν/d ln V, and a slope is that times the frequency over the bulk modulus, both at zero pressure and 0 K.", "In our tests, two codes' Grüneisen parameters differed by up to 0.15 for lines above 170 cm⁻¹, and mostly by up to 0.4 for those from 90 to 150, and none under 90 was compared. For a line near 90 cm⁻¹ that pressure softens fast, they were −5.9 and −4.4.", "Polar modes are taken at their transverse frequencies.", "The remaining notes are on the crystal's structure and ground state.", "The gap in r²SCAN is typically 20 to 30% too narrow, by our tests.", "r²SCAN can choose the wrong magnetic order, or give one to a crystal that really has none."], "caution": "The crystal's structure or ground state is in some doubt; see the notes after the results.", "values": {"highest_mode_slope_cm-1_per_GPa": 5.1, "highest_mode_gruneisen_parameter": 0.99, "least_gruneisen_parameter_of_modes_from_50_cm-1": 0.6, "modes": [{"frequency_cm-1": 73, "symmetry": "A2", "allowed_in": "Raman", "gruneisen_parameter": 1.0, "slope_cm-1_per_GPa": 0.5, "kinetic_energy_and_motion": "Gd 91%"}, {"frequency_cm-1": 98, "symmetry": "B1", "allowed_in": "Raman and infrared", "gruneisen_parameter": 1.9, "slope_cm-1_per_GPa": 1.3, "kinetic_energy_and_motion": "Gd 97%"}, {"frequency_cm-1": 108, "symmetry": "B1", "allowed_in": "Raman and infrared", "gruneisen_parameter": 1.6, "slope_cm-1_per_GPa": 1.2, "kinetic_energy_and_motion": "Gd 95%"}, {"frequency_cm-1": 110, "symmetry": "A1", "allowed_in": "Raman and infrared", "gruneisen_parameter": 1.7, "slope_cm-1_per_GPa": 1.3, "kinetic_energy_and_motion": "Gd 93%"}, {"frequency_cm-1": 111, "symmetry": "B2", "allowed_in": "Raman and infrared", "gruneisen_parameter": 2.0, "slope_cm-1_per_GPa": 1.6, "kinetic_energy_and_motion": "Gd 97%"}, {"frequency_cm-1": 115, "symmetry": "A2", "allowed_in": "Raman", "gruneisen_parameter": 1.2, "slope_cm-1_per_GPa": 0.9, "kinetic_energy_and_motion": "Gd 97%"}, {"frequency_cm-1": 127, "symmetry": "A1", "allowed_in": "Raman and infrared", "gruneisen_parameter": 1.3, "slope_cm-1_per_GPa": 1.2, "kinetic_energy_and_motion": "Gd 98%"}, {"frequency_cm-1": 132, "symmetry": "B2", "allowed_in": "Raman and infrared", "gruneisen_parameter": 1.5, "slope_cm-1_per_GPa": 1.4, "kinetic_energy_and_motion": "Gd 98%"}, {"frequency_cm-1": 133, "symmetry": "A2", "allowed_in": "Raman", "gruneisen_parameter": 2.4, "slope_cm-1_per_GPa": 2.2, "kinetic_energy_and_motion": "Gd 90%"}, {"frequency_cm-1": 144, "symmetry": "A1", "allowed_in": "Raman and infrared", "gruneisen_parameter": 0.8, "slope_cm-1_per_GPa": 0.8, "kinetic_energy_and_motion": "Gd 88%"}, {"frequency_cm-1": 147, "symmetry": "A2", "allowed_in": "Raman", "gruneisen_parameter": 1.4, "slope_cm-1_per_GPa": 1.4, "kinetic_energy_and_motion": "Gd 94%"}, {"frequency_cm-1": 175, "symmetry": "A1", "allowed_in": "Raman and infrared", "gruneisen_parameter": 3.37, "slope_cm-1_per_GPa": 4.0, "kinetic_energy_and_motion": "O 81%; stretches Gd–O"}, {"frequency_cm-1": 176, "symmetry": "B2", "allowed_in": "Raman and infrared", "gruneisen_parameter": 1.14, "slope_cm-1_per_GPa": 1.4, "kinetic_energy_and_motion": "Gd 83%"}, {"frequency_cm-1": 177, "symmetry": "B1", "allowed_in": "Raman and infrared", "gruneisen_parameter": 1.93, "slope_cm-1_per_GPa": 2.3, "kinetic_energy_and_motion": "Gd 53%, O 34%"}, {"frequency_cm-1": 184, "symmetry": "B2", "allowed_in": "Raman and infrared", "gruneisen_parameter": 1.42, "slope_cm-1_per_GPa": 1.8, "kinetic_energy_and_motion": "Gd 93%"}, {"frequency_cm-1": 204, "symmetry": "A2", "allowed_in": "Raman", "gruneisen_parameter": 2.69, "slope_cm-1_per_GPa": 3.8, "kinetic_energy_and_motion": "O 69%, Al 16%; stretches Gd–O"}, {"frequency_cm-1": 215, "symmetry": "A1", "allowed_in": "Raman and infrared", "gruneisen_parameter": 1.32, "slope_cm-1_per_GPa": 1.9, "kinetic_energy_and_motion": "Gd 83%"}, {"frequency_cm-1": 225, "symmetry": "B2", "allowed_in": "Raman and infrared", "gruneisen_parameter": 2.6, "slope_cm-1_per_GPa": 4.0, "kinetic_energy_and_motion": "O 52%, Gd 24%, Al 24%; shifts AlO₄ groups"}, {"frequency_cm-1": 225, "symmetry": "B1", "allowed_in": "Raman and infrared", "gruneisen_parameter": 2.56, "slope_cm-1_per_GPa": 3.9, "kinetic_energy_and_motion": "O 58%, Gd 34%; stretches Gd–O"}, {"frequency_cm-1": 236, "symmetry": "B1", "allowed_in": "Raman and infrared", "gruneisen_parameter": 1.63, "slope_cm-1_per_GPa": 2.6, "kinetic_energy_and_motion": "O 67%, Gd 30%"}, {"frequency_cm-1": 242, "symmetry": "A2", "allowed_in": "Raman", "gruneisen_parameter": 1.33, "slope_cm-1_per_GPa": 2.2, "kinetic_energy_and_motion": "O 85%; turns AlO₄ groups"}, {"frequency_cm-1": 244, "symmetry": "A1", "allowed_in": "Raman and infrared", "gruneisen_parameter": 1.39, "slope_cm-1_per_GPa": 2.3, "kinetic_energy_and_motion": "O 60%, Gd 21%, Al 19%"}, {"frequency_cm-1": 271, "symmetry": "A1", "allowed_in": "Raman and infrared", "gruneisen_parameter": 2.1, "slope_cm-1_per_GPa": 3.9, "kinetic_energy_and_motion": "O 72%, Al 16%; stretches Gd–O"}, {"frequency_cm-1": 278, "symmetry": "B2", "allowed_in": "Raman and infrared", "gruneisen_parameter": 1.69, "slope_cm-1_per_GPa": 3.2, "kinetic_energy_and_motion": "O 61%, Al 24%, Gd 15%; shifts AlO₄ groups"}, {"frequency_cm-1": 290, "symmetry": "A2", "allowed_in": "Raman", "gruneisen_parameter": 1.71, "slope_cm-1_per_GPa": 3.4, "kinetic_energy_and_motion": "O 87%; turns AlO₄ groups"}, {"frequency_cm-1": 312, "symmetry": "A1", "allowed_in": "Raman and infrared", "gruneisen_parameter": 1.81, "slope_cm-1_per_GPa": 3.9, "kinetic_energy_and_motion": "O 87%; stretches Gd–O"}, {"frequency_cm-1": 316, "symmetry": "B1", "allowed_in": "Raman and infrared", "gruneisen_parameter": 1.64, "slope_cm-1_per_GPa": 3.5, "kinetic_energy_and_motion": "O 97%; stretches Gd–O"}, {"frequency_cm-1": 322, "symmetry": "B2", "allowed_in": "Raman and infrared", "gruneisen_parameter": 1.93, "slope_cm-1_per_GPa": 4.3, "kinetic_energy_and_motion": "O 97%; turns AlO₄ groups"}, {"frequency_cm-1": 338, "symmetry": "B1", "allowed_in": "Raman and infrared", "gruneisen_parameter": 1.28, "slope_cm-1_per_GPa": 3.0, "kinetic_energy_and_motion": "O 98%; stretches Gd–O"}, {"frequency_cm-1": 341, "symmetry": "B1", "allowed_in": "Raman and infrared", "gruneisen_parameter": 1.69, "slope_cm-1_per_GPa": 3.9, "kinetic_energy_and_motion": "O 97%; stretches Gd–O"}, {"frequency_cm-1": 346, "symmetry": "B2", "allowed_in": "Raman and infrared", "gruneisen_parameter": 1.16, "slope_cm-1_per_GPa": 2.7, "kinetic_energy_and_motion": "O 95%; bends AlO₄ groups"}, {"frequency_cm-1": 348, "symmetry": "A1", "allowed_in": "Raman and infrared", "gruneisen_parameter": 1.52, "slope_cm-1_per_GPa": 3.6, "kinetic_energy_and_motion": "O 98%; stretches Gd–O"}, {"frequency_cm-1": 350, "symmetry": "A2", "allowed_in": "Raman", "gruneisen_parameter": 1.49, "slope_cm-1_per_GPa": 3.6, "kinetic_energy_and_motion": "O 97%; bends AlO₄ groups"}, {"frequency_cm-1": 358, "symmetry": "A2", "allowed_in": "Raman", "gruneisen_parameter": 1.92, "slope_cm-1_per_GPa": 4.7, "kinetic_energy_and_motion": "O 99%; stretches Gd–O"}, {"frequency_cm-1": 383, "symmetry": "A1", "allowed_in": "Raman and infrared", "gruneisen_parameter": 1.19, "slope_cm-1_per_GPa": 3.1, "kinetic_energy_and_motion": "O 88%; stretches Gd–O"}, {"frequency_cm-1": 389, "symmetry": "B2", "allowed_in": "Raman and infrared", "gruneisen_parameter": 0.71, "slope_cm-1_per_GPa": 1.9, "kinetic_energy_and_motion": "O 75%, Al 24%; bends AlO₄ groups"}, {"frequency_cm-1": 389, "symmetry": "B1", "allowed_in": "Raman and infrared", "gruneisen_parameter": 0.76, "slope_cm-1_per_GPa": 2.0, "kinetic_energy_and_motion": "O 78%, Al 20%; bends AlO₄ groups"}, {"frequency_cm-1": 398, "symmetry": "A2", "allowed_in": "Raman", "gruneisen_parameter": 1.23, "slope_cm-1_per_GPa": 3.4, "kinetic_energy_and_motion": "O 90%; stretches Gd–O"}, {"frequency_cm-1": 409, "symmetry": "A1", "allowed_in": "Raman and infrared", "gruneisen_parameter": 0.92, "slope_cm-1_per_GPa": 2.6, "kinetic_energy_and_motion": "O 90%; bends AlO₄ groups"}, {"frequency_cm-1": 410, "symmetry": "B1", "allowed_in": "Raman and infrared", "gruneisen_parameter": 1.56, "slope_cm-1_per_GPa": 4.4, "kinetic_energy_and_motion": "O 98%; stretches Gd–O"}, {"frequency_cm-1": 427, "symmetry": "B2", "allowed_in": "Raman and infrared", "gruneisen_parameter": 1.49, "slope_cm-1_per_GPa": 4.4, "kinetic_energy_and_motion": "O 98%; stretches Gd–O"}, {"frequency_cm-1": 445, "symmetry": "A2", "allowed_in": "Raman", "gruneisen_parameter": 0.6, "slope_cm-1_per_GPa": 1.8, "kinetic_energy_and_motion": "O 90%; bends AlO₄ groups"}, {"frequency_cm-1": 471, "symmetry": "A1", "allowed_in": "Raman and infrared", "gruneisen_parameter": 0.8, "slope_cm-1_per_GPa": 2.6, "kinetic_energy_and_motion": "O 74%, Al 26%; bends AlO₄ groups"}, {"frequency_cm-1": 484, "symmetry": "B2", "allowed_in": "Raman and infrared", "gruneisen_parameter": 0.79, "slope_cm-1_per_GPa": 2.6, "kinetic_energy_and_motion": "O 82%, Al 16%; bends AlO₄ groups"}, {"frequency_cm-1": 527, "symmetry": "B1", "allowed_in": "Raman and infrared", "gruneisen_parameter": 1.04, "slope_cm-1_per_GPa": 3.7, "kinetic_energy_and_motion": "O 83%; bends AlO₄ groups"}, {"frequency_cm-1": 532, "symmetry": "B2", "allowed_in": "Raman and infrared", "gruneisen_parameter": 0.92, "slope_cm-1_per_GPa": 3.4, "kinetic_energy_and_motion": "O 95%; stretches Gd–O"}, {"frequency_cm-1": 560, "symmetry": "A1", "allowed_in": "Raman and infrared", "gruneisen_parameter": 1.07, "slope_cm-1_per_GPa": 4.1, "kinetic_energy_and_motion": "O 98%; stretches Gd–O"}, {"frequency_cm-1": 570, "symmetry": "A2", "allowed_in": "Raman", "gruneisen_parameter": 1.07, "slope_cm-1_per_GPa": 4.2, "kinetic_energy_and_motion": "O 98%; stretches Gd–O"}, {"frequency_cm-1": 605, "symmetry": "B2", "allowed_in": "Raman and infrared", "gruneisen_parameter": 1.0, "slope_cm-1_per_GPa": 4.2, "kinetic_energy_and_motion": "O 92%; stretches Gd–O"}, {"frequency_cm-1": 664, "symmetry": "A1", "allowed_in": "Raman and infrared", "gruneisen_parameter": 0.9, "slope_cm-1_per_GPa": 4.1, "kinetic_energy_and_motion": "O 94%; stretches Al–O"}, {"frequency_cm-1": 666, "symmetry": "B2", "allowed_in": "Raman and infrared", "gruneisen_parameter": 0.86, "slope_cm-1_per_GPa": 3.9, "kinetic_energy_and_motion": "O 79%, Al 21%; stretches Al–O"}, {"frequency_cm-1": 669, "symmetry": "B1", "allowed_in": "Raman and infrared", "gruneisen_parameter": 0.9, "slope_cm-1_per_GPa": 4.1, "kinetic_energy_and_motion": "O 67%, Al 33%; stretches Al–O antisymmetrically"}, {"frequency_cm-1": 681, "symmetry": "B2", "allowed_in": "Raman and infrared", "gruneisen_parameter": 0.87, "slope_cm-1_per_GPa": 4.0, "kinetic_energy_and_motion": "O 75%, Al 25%; stretches Al–O"}, {"frequency_cm-1": 692, "symmetry": "A1", "allowed_in": "Raman and infrared", "gruneisen_parameter": 0.68, "slope_cm-1_per_GPa": 3.2, "kinetic_energy_and_motion": "O 59%, Al 40%; stretches Al–O antisymmetrically"}, {"frequency_cm-1": 703, "symmetry": "A2", "allowed_in": "Raman", "gruneisen_parameter": 0.81, "slope_cm-1_per_GPa": 3.9, "kinetic_energy_and_motion": "O 61%, Al 38%; stretches Al–O antisymmetrically"}, {"frequency_cm-1": 723, "symmetry": "A1", "allowed_in": "Raman and infrared", "gruneisen_parameter": 1.11, "slope_cm-1_per_GPa": 5.5, "kinetic_energy_and_motion": "O 57%, Al 43%; stretches Al–O antisymmetrically"}, {"frequency_cm-1": 744, "symmetry": "B2", "allowed_in": "Raman and infrared", "gruneisen_parameter": 0.99, "slope_cm-1_per_GPa": 5.1, "kinetic_energy_and_motion": "O 63%, Al 37%; stretches Al–O antisymmetrically"}], "bulk_modulus_GPa": 146, "percent_change_of_axes_for_1_percent_of_volume": {"a": 0.36, "b": 0.39, "c": 0.25}}, "structure": {"cell": {"a": 8.952, "b": 11.218, "c": 5.43}, "sites": [["Gd", "4a", 0, 0.1042, 0], ["Gd", "8b", 0.1923, 0.3938, 0.0432], ["Al", "4a", 0, 0.3062, 0.5801], ["O", "4a", 0, 0.2862, 0.2572], ["O", "4a", 0, 0.454, 0.7], ["O", "8b", 0.1518, 0.2393, 0.7399], ["O", "8b", 0.16, 0.0143, 0.2737]], "relaxed_in": "r²SCAN", "starting_structure": "a calculated one from the Open Quantum Materials Database"}, "ground_state": {"method": "r²SCAN", "program": "dft", "energy_above_hull_meV_per_atom": 12, "magnetic_order": "ferrimagnetic", "kind_of_order_is_decided_in_this_method": false}, "notes_on_the_results": {"notes": ["A separate calculation of its harmonic spectrum, by frozen waves, found no imaginary mode at its own wavevectors.", "The remaining notes are on the crystal's structure and ground state.", "The magnetic order is undecided, since the lowest states are too close to rank with confidence.", "The gap depends on the order: in r²SCAN and on the same k-points, another state, with opposed spins and no net moment, has a gap that is 0.08 eV wider."]}, "run_times": {"this_property": ["r²SCAN relaxation in a fixed cell, 6 runs (20 atoms, 180 k-points, spin-polarised): from 40 s (3 steps) to 83 s (5 steps) on 16 vCPUs (AMD EPYC), summing to 6.2 min.", "r²SCAN finite-difference Γ-point phonons with their ground state, 3 runs (20 atoms, 48 k-points, spin-polarised): 6.0 to 7.4 min each on 16 vCPUs (AMD EPYC), summing to 21 min.", "Together these used 7.2 vCPU-hours."]}}